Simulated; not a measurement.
{"formula": "K2Ni(SeO4)2·6H2O", "space_group": "P2_1/c", "property": "magnetic ground state among collinear orders", "method": {"name": "r²SCAN+U (U = 2.4 eV on Ni)", "program": "dft", "known_error": "On oxides and halides with a U in our tests, it told rightly whether a magnet has a net moment or is an antiferromagnet in 158 of 184, missed measured ordered moments by 0.3 μB on average, and gave an order to 10 of 11 that really have none. Its competing phases and elements may have used any of our builds. Put on one zero, their energies agreed within 0.13 meV per atom in nine of ten, but about one magnetic run in fifty ended in another state."}, "notes": ["The moments are spins alone, and a site's is that within a sphere whose radius is about 0.4 of its atom's shortest bond.", "In our tests on oxides of divalent Mn or Ni, the gap in r²SCAN with a U was mostly too narrow, by up to 1.8 eV."], "caution": "Some of these results are doubtful; see the notes after them.", "structure": {"cell": {"a": 6.252, "b": 12.3, "c": 9.102, "beta": 104.12}, "sites": [["K", "4e", 0.3408, 0.1616, 0.6394], ["Ni", "2a", 0, 0, 0], ["H", "4e", 0.0058, 0.1864, 0.8628], ["H", "4e", 0.0718, 0.5973, 0.7624], ["H", "4e", 0.095, 0.1217, 0.2489], ["H", "4e", 0.3147, 0.082, 0.2103], ["H", "4e", 0.3324, 0.6396, 0.5283], ["H", "4e", 0.3365, 0.5542, 0.401], ["Se", "4e", 0.2761, 0.6329, 0.0859], ["O", "4e", 0.033, 0.675, 0.1055], ["O", "4e", 0.0364, 0.1119, 0.8347], ["O", "4e", 0.1654, 0.1093, 0.1652], ["O", "4e", 0.2499, 0.5667, 0.926], ["O", "4e", 0.2957, 0.5638, 0.4978], ["O", "4e", 0.3928, 0.5517, 0.2267], ["O", "4e", 0.4409, 0.7383, 0.0889]], "relaxed_in": "r²SCAN+U (U = 2.4 eV on Ni)", "starting_structure": "a calculated one from the Materials Project"}, "values": {"magnetic_order": "ferromagnetic", "kind_of_order_is_decided_in_this_method": false, "net_moment_μB_per_formula_unit": 2.0, "magnetisation_T": 0.069, "site_moments_μB": {"Ni": 1.73}}, "ground_state": {"method": "r²SCAN+U", "program": "dft", "energy_above_hull_meV_per_atom": 0}, "notes_on_the_results": {"notes": ["The lowest orders that were compared lie within 1 meV per magnetic atom of each other, so in this method the crystal would order only below about 10 K, if at all, unless other pairs of spins couple more strongly.", "The magnetic order is undecided, since the lowest states are too close to rank with confidence. One of them has opposed spins and no net moment, and the values are for another.", "This is the lowest state found from seven collinear starts. With the full k-points, and relaxed only where that promised a gain, the best other state, in which the share of Ni–Ni pairs that are opposed is none at 6.25 Å and all at 7.65 Å, lies within 0.1 meV per Ni of it."]}}